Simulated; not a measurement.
{"formula": "TaPt9In2", "space_group": "P4/mmm", "property": "relaxed structure and formation energy", "method": {"name": "r²SCAN", "program": "our DFT code", "known_error": "On alloys and other crystals with few anions or none in our tests, it missed measured formation enthalpies by 0.05 eV per atom and volumes by 1.5% on average. Its competing phases and elements may have used any of our builds. Put on one zero, their energies agreed within 0.13 meV per atom in nine of ten, but about one magnetic run in fifty ended in another state."}, "notes": ["A learned potential took the relaxation's first steps, and DFT finished it. No distortion of lower symmetry was looked for, except any that an order of spins or orbitals brings, so the crystal may be unstable against one.", "The values with spin–orbit coupling rest on a further run, with no atom moved. All the others leave it out. In our tests on six compounds, our DFT code and VASP differed by 0.01 eV per atom on average in the coupling's effect on the formation energy.", "The hull is built from a list of measured and predicted phases of these elements, in the same method. Most of those were relaxed by a learned potential and then loosely by DFT, which in a few left the potential's cell as it was.", "In our tests the cohesive energies of 22 transition metals missed by 0.4 eV per atom on average, and a compound carries its elements' errors in proportion.", "The states at the Fermi level are averaged over about 0.1 eV.", "A label such as Pt1 counts that element's sites, in the structure's order.", "The formation energy is relative to bcc Ta, fcc Pt and tetragonal In.", "Our list of phases has no other structure of this formula, so none was compared."], "values": {"formation_energy_eV_per_atom": -0.596, "energy_above_hull_meV_per_atom": 0, "cohesive_energy_eV_per_atom": 5.92, "band_gap_eV": 0.0, "states_at_fermi_level_per_eV_per_atom": 0.38, "unenhanced_sommerfeld_coefficient_mJ_per_K2_per_mol_of_atoms": 0.9, "density_g_per_cm3": 18.74, "volume_Å3_per_atom": 15.99, "magnetic_order": "none", "formation_energy_with_spin_orbit_eV_per_atom": -0.565, "band_gap_with_spin_orbit_eV": 0.0, "states_at_fermi_level_with_spin_orbit_per_eV_per_atom": 0.43, "dimensions_of_bonding": 3, "is_polar": false, "nearest_neighbours_Å": {"Pt–Pt": 2.75, "Ta–Pt": 2.75, "Pt–In": 2.81}, "neighbours": {"Ta": "12 Pt (8 at 2.75 and 4 at 2.83 Å) [cuboctahedron]", "Pt1": "8 Pt at 2.75 Å and 4 Ta at 2.83 Å [cuboctahedron]", "Pt2": "4 In at 2.81 Å and 8 Pt (4 at 2.83 and 4 at 2.86 Å) [cuboctahedron]", "Pt3": "4 In at 2.83 Å and 8 Pt (4 at 2.86 and 4 at 2.87 Å) [cuboctahedron]", "Pt4": "2 Ta at 2.75 Å, 8 Pt (2 at 2.75, 4 at 2.83 and 2 at 2.87 Å) and 2 In at 2.92 Å [cuboctahedron]", "In": "12 Pt (4 at 2.81, 4 at 2.83 and 4 at 2.92 Å) [cuboctahedron]"}, "shortest_distances_of_other_pairs_Å": {"In–In": 3.95}, "lowest_mixture_of_other_formulas": [{"formula": "TaPt12In3", "space_group": "P4/mmm", "share_of_atoms": 0.667, "formation_energy_eV_per_atom": -0.555, "structure_is_from": "Alexandria"}, {"formula": "TaPt6In", "space_group": "P4/mmm", "share_of_atoms": 0.333, "formation_energy_eV_per_atom": -0.658, "structure_is_from": "Alexandria"}], "energy_above_that_mixture_meV_per_atom": -7}, "structure": {"cell": {"a": 4.004, "c": 11.969}, "sites": [["Ta", "1a", 0, 0, 0], ["Pt", "1c", 0.5, 0.5, 0], ["Pt", "2e", 0, 0.5, 0.5], ["Pt", "2h", 0.5, 0.5, 0.3295], ["Pt", "4i", 0, 0.5, 0.158], ["In", "2g", 0, 0, 0.335]], "relaxed_in": "r²SCAN", "before_relaxation": {"source": "a calculated one from the Alexandria database", "space_group": "P4/mmm", "cell": {"a": 4.033, "c": 12.083}, "sites": [["Ta", "1a", 0, 0, 0], ["Pt", "1c", 0.5, 0.5, 0], ["Pt", "2e", 0, 0.5, 0.5], ["Pt", "2h", 0.5, 0.5, 0.3299], ["Pt", "4i", 0, 0.5, 0.158], ["In", "2g", 0, 0, 0.3348]]}}, "notes_on_the_results": {"notes": ["The relaxed crystal is itself among the listed phases, one from Alexandria.", "No lower state came from starting with parallel spins."]}, "run_times": {"relaxation_and_ground_state": ["The learned potential PET-MAD, first guess at the structure, which DFT may not use (12 atoms): 10 s on 4 vCPUs (AMD EPYC).", "Our DFT code, r²SCAN single point, 5 runs (12 atoms): from 13 s (243 k-points, light settings) to 25 s (243 k-points, spin-polarised, light settings) on 4 vCPUs (AMD EPYC), summing to 92 s.", "Our DFT code, r²SCAN relaxation, 2 runs (12 atoms): 7 s (243 k-points, 5 steps) and 13 s (432 k-points, 4 steps) on 16 vCPUs (AMD EPYC).", "Our DFT code, r²SCAN single point with band energies (12 atoms, 256 k-points, bands at 115 k-points): 10 s on 16 vCPUs (AMD EPYC).", "Our DFT code, r²SCAN single point with density of states (12 atoms, 147 k-points, 1,176-point k-mesh for the density of states): 12 s on 16 vCPUs (AMD EPYC).", "Our DFT code, r²SCAN+SOC single point with density of states (12 atoms, 147 k-points, 1,176-point k-mesh for the density of states): 31 s on 16 vCPUs (AMD EPYC).", "Together these used 26 vCPU-minutes."]}}